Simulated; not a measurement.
{"formula": "ZrO2", "space_group": "Pca2_1", "property": "a dopant's or impurity's charge states, levels and formation energy", "of": {"defect": "H on O's site", "site": ["O", "4a", 0.1342, 0.4323, 0.3583]}, "series": ["Guests on O's site in ZrO2 (Pca2_1)", "H on O's site in different crystals"], "results": {"r²SCAN": {"method": {"name": "r²SCAN supercell at one k-point, searched from several starting structures in PBEsol, corrected for its size, and set against HSE06's band edges, with the energies of the states that are stable or nearly so from a larger supercell of 192 atoms", "program": "VASP 6.6.1 for the supercells and the alignment of the band edges, and our DFT code for the host's permittivities, gap in HSE06 and competing phases, with our own scripts for the search, the relaxations and the size correction", "known_error": "As it's run here, 16 levels of single donors were 0.12 eV from measured ones on average, or 39% of their mean depth. It gave no value for 4 more, which may be the harder ones. The tests of the method as it's run here weren't blind: the calculation, and our rules for which values count, were refined after results on those cases had been seen, though nothing was fitted to them. With earlier builds and no larger supercell, a blind test missed our pass mark on 20 donors, whose depths were 0.15 eV from measured ones on average (75% of the mean depth). Formation energies were checked only for 8 interstitial 3d metals in Si, and were 0.43 eV (16%) from measured ones on average, and mostly too low.", "formation_energies": "They are VASP's, all lowered by 0.11 eV, which is our DFT code's difference from it on single points at a charge of +1, each with its own elements. That is because VASP's PAW files here are lighter."}, "values": {"host_band_gap_in_HSE06_eV": 5.5, "stable_charges": [1, 0, -1], "further_charges_may_be_stable": true, "transition_levels": [{"charges": "+1/0", "rests_on": "the carrier's orbital in the distorted cell without it, which avoids self-interaction", "above_valence_band_eV": 4.74, "below_conduction_band_eV": 0.76, "kind": "electron localised at the defect"}, {"charges": "0/-1", "rests_on": "the carrier's orbital in the distorted cell without it, which avoids self-interaction", "above_valence_band_eV": 4.81, "below_conduction_band_eV": 0.69}], "formation_energy_with_fermi_level_at_valence_band_top_eV": {"+1": -3.52, "0": 1.22, "-1": 6.04}, "formation_energy_with_fermi_level_in_mid_gap_eV": -0.77, "growth_for_these_energies": {"favours_the_defect": "most", "chemical_potentials_from_elements_at_0_K_eV": {"H": -0.71, "O": -5.35}, "in_equilibrium_with": ["solid ZrH₂ from the Materials Project"]}, "unpaired_electrons": {"+1": 0, "0": 1, "-1": 0}, "capture_of_a_carrier": {"charge_before": 0, "captures": "hole", "zero_phonon_line_eV": 4.74, "relaxation_energy_eV": 0.8, "mean_phonon_energy_meV": 65, "huang_rhys_factor": 12.4, "classical_barrier_to_nonradiative_capture_eV": 4.86, "emission_peak_if_radiative_eV": 3.94, "emission_width_at_300_K_eV": 0.58}}, "bader_charges": {"method": "Bader's partition of r²SCAN's density in our DFT code, on VASP's structures and spins, in units of e. They are usually much smaller than formal charges.", "by_the_cell's_charge": {"+1": {"guest": -0.65, "atom_that_it_replaces": -1.34, "nearest_neighbours": [{"element": "Zr", "count": 3, "mean_charge": 2.65, "in_the_perfect_crystal": 2.69}, {"element": "O", "count": 1, "mean_charge": -1.36, "in_the_perfect_crystal": -1.35}]}, "−1": {"guest": -0.7, "atom_that_it_replaces": -1.34, "nearest_neighbours": [{"element": "Zr", "count": 3, "mean_charge": 2.44, "in_the_perfect_crystal": 2.69}]}, "−2": {"guest": -0.69, "atom_that_it_replaces": -1.34, "nearest_neighbours": [{"element": "Zr", "count": 3, "mean_charge": 2.25, "in_the_perfect_crystal": 2.69}]}, "−3": {"guest": -0.67, "atom_that_it_replaces": -1.34, "nearest_neighbours": [{"element": "Zr", "count": 3, "mean_charge": 2.11, "in_the_perfect_crystal": 2.69}]}}}, "second_code": {"method": "Our DFT code repeated the stable states in r²SCAN as single points on VASP's structures and spins, with its own PAW files and its own energies of the elements. It then searched each for a lower electronic state, with the spin free and the atoms held. The structures, the band edges, any change in a larger supercell and any hydrogen-like estimate are taken from the first calculation, so those aren't checked. For a localised carrier only the closed shell at its structure was repeated, since its energy is taken from that.", "levels_above_valence_band": {"(+1/0)": {"VASP_eV": 4.74, "dft_eV": 4.75, "difference_as_percent_of_the_gap": 0.1}, "(0/−1)": {"VASP_eV": 4.81, "dft_eV": 4.82, "difference_as_percent_of_the_gap": 0.1}}, "formation_energy_from_the_elements_in_mid_gap": {"VASP_eV": 3.98, "dft_eV": 3.87, "difference_as_percent": -2.7}, "search_by_charge": {"+1": "It found no state more than 0.05 eV lower.", "−1": "It found no state more than 0.05 eV lower.", "−2": "It found no state more than 0.05 eV lower.", "−3": "It found no state more than 0.05 eV lower."}}}, "HSE06": {"method": {"name": "HSE06 supercell at one k-point, with the atoms relaxed from where r²SCAN left them after a search in PBEsol, and corrected for its size, with r²SCAN's changes of energy in a larger supercell of 192 atoms", "program": "Our DFT code, after the semilocal runs in VASP 6.6.1, with our own scripts for the search, the relaxations and the size correction", "known_error": "As it's run here, 19 levels of single donors were 0.10 eV from measured ones on average, or 32% of their mean depth. It gave no value for 1 more, which may be the harder ones. The tests of the method as it's run here weren't blind: the calculation, and our rules for which values count, were refined after results on those cases had been seen, though nothing was fitted to them. With an earlier build of VASP, no larger supercell and the atoms held, a blind test missed our pass mark on 20 donors, whose depths were 0.13 eV from measured ones on average (59% of the mean depth)."}, "values": {"host_band_gap_eV": 5.53, "stable_charges": [1, -1], "further_charges_may_be_stable": true, "transition_levels": [{"charges": "+1/-1", "above_valence_band_eV": 4.9, "below_conduction_band_eV": 0.62}]}}, "DD-RSH-CAM": {"method": {"name": "DD-RSH-CAM supercell at one k-point, with the atoms relaxed from where r²SCAN left them after a search in PBEsol, and corrected for its size, with r²SCAN's changes of energy in a larger supercell of 192 atoms", "program": "Our DFT code, after the semilocal runs in VASP 6.6.1, with our own scripts for the search, the relaxations and the size correction", "known_error": "As it's run here, 20 levels of single donors were 0.15 eV from measured ones on average, or 50% of their mean depth, and mostly too deep. The tests of the method as it's run here weren't blind: the calculation, and our rules for which values count, were refined after results on those cases had been seen, though nothing was fitted to them. With an earlier build of VASP, no larger supercell and the atoms held, a blind test missed our pass mark on 17 donors, whose depths were 0.19 eV from measured ones on average (79% of the mean depth)."}, "values": {"host_band_gap_eV": 6.48, "stable_charges": [1, -1], "further_charges_may_be_stable": true, "transition_levels": [{"charges": "+1/-1", "above_valence_band_eV": 5.57, "below_conduction_band_eV": 0.91}]}}}, "agreement": "The functionals r²SCAN, HSE06 and DD-RSH-CAM agree that this defect can turn positive (a donor level) or negative (an acceptor level), but not on its charges: in r²SCAN it is stable at a charge of +1, 0 and −1; in HSE06 and DD-RSH-CAM at +1 and −1. A level counts here however deep it is, and needn't dope the crystal. Further charges may be stable in each. The one level that can be compared is (+1/−1): HSE06 and DD-RSH-CAM put it 89% and 86% of the way up their gaps, and differ by 3% of the gap. These results aren't independent: the hybrids start from r²SCAN's structures and spins, or from each other's, and try no other charge, and r²SCAN takes HSE06's band edges.", "formation_energy_from_the_elements_in_mid_gap": {"about": "The guest comes from its element at 0 K, and any atom that it replaces returns to its own, so no compound limits their chemical potentials. The Fermi level is in the middle of HSE06's gap, and each method has its own lowest charge there. The elements have r²SCAN's structures and magnetic orders in each method, but for weak moments and moves worth under 0.05 eV, and any change that r²SCAN found in a larger supercell is added in each. Unless it's noted otherwise, the r²SCAN and rev-vdW-DF2 values are VASP's, shifted by our DFT code's difference from it on single points in r²SCAN. The HSE06 value comes from the same code and supercells as its levels, with no dispersion forces. The rev-vdW-DF2 value comes from single points in VASP on r²SCAN's structures and spins, at each charge within 0.5 eV of the lowest in r²SCAN. HSE06's and rev-vdW-DF2's formation energies haven't been checked against measurements.", "r²SCAN": {"program": "VASP, shifted towards our DFT code", "charge": 1, "energy_eV": 3.87}, "HSE06": {"program": "our DFT code", "charge": 1, "energy_eV": 3.63, "by_charge_with_fermi_level_at_valence_band_top_eV": {"+1": 0.87, "−1": 10.67}}, "rev-vdW-DF2": {"program": "VASP, shifted towards our DFT code", "charge": 1, "energy_eV": 3.94}, "agreement": {"on_the_sign": "they agree", "spread_eV": 0.31, "spread_as_percent_of_the_mean_size": 8}}, "explaining_quantities": {"about": "These are for the first supercell, and the charges that came out stable, except those whose energy is only an estimate. Each functional relaxes from the last one's structure, and stops once it's predicted to gain under 8 meV more (16 in r²SCAN, after its first step), so distances may be a few hundredths of an Å off its own minimum, or still the last one's. One k-point can split bonds that should be equal, by as much as 6% for a soft centre in a narrow gap, and so a splitting of that size doesn't show a real distortion. A guest's move off its site may be false too. Orbitals are Kohn–Sham ones at the supercell's one k-point, which misses the band edges, and count from that functional's own valence-band top with no correction for the cell's charge, so they aren't transition levels. The nearest atoms needn't all be bonded.", "host_band_edges_on_r²SCAN's_structure_with_the_mean_potentials_aligned": {"r²SCAN": {"valence_band_top_eV": 0.0, "conduction_band_bottom_eV": 4.39}, "HSE06": {"valence_band_top_eV": -0.73, "conduction_band_bottom_eV": 4.77}}, "host_static_permittivity_in_r²SCAN_principal_values": [21.9, 27.6, 28.1], "r²SCAN": {"moments_and_shares": "within VASP's atomic spheres", "nearest_atoms_of_the_replaced_atom_Å": {"Zr": [2.04, 2.16, 2.16], "O": [2.54]}, "by_charge": {"+1": {"no_atom_moved_in_this_functional": true, "nearest_atoms_Å": {"Zr": [2.14, 2.23, 2.28], "O": [2.45, 2.63]}, "guest_off_its_site_Å": 0.03, "largest_move_of_a_host_atom_Å": 0.12, "the_cell's_moment_μB": 0, "highest_filled_orbital": {"eV": -0.11, "percent_on_the_guest": 2}, "lowest_empty_orbital": {"eV": 4.32, "percent_on_the_guest": 0}}, "0": {"nearest_atoms_Å": {"Zr": [2.07, 2.14, 2.27], "O": [2.43]}, "guest_off_its_site_Å": 0.15, "largest_move_of_a_host_atom_Å": 0.14, "percent_of_the_trapped_carrier_on_the_guest": 1}, "-1": {"nearest_atoms_Å": {"Zr": [2.05, 2.05, 2.29], "O": [2.51, 2.52]}, "guest_off_its_site_Å": 0.41, "largest_move_of_a_host_atom_Å": 0.18, "the_cell's_moment_μB": 0, "highest_filled_orbital": {"eV": 3.47, "percent_on_the_guest": 1}, "lowest_empty_orbital": {"eV": 4.34, "percent_on_the_guest": 0}}, "-2": {"is_settled": false, "nearest_atoms_Å": {"Zr": [2.01, 2.07, 2.12], "O": [2.46, 2.49]}, "guest_off_its_site_Å": 0.45, "largest_move_of_a_host_atom_Å": 0.3, "the_cell's_moment_μB": 1, "moment_on_the_guest_μB": 0.0, "highest_filled_orbital": {"eV": 3.6, "percent_on_the_guest": 0}, "lowest_empty_orbital": {"eV": 4.43, "percent_on_the_guest": 0}}, "-3": {"is_settled": false, "nearest_atoms_Å": {"Zr": [1.99, 2.09, 2.12], "O": [2.45, 2.49]}, "guest_off_its_site_Å": 0.45, "largest_move_of_a_host_atom_Å": 0.66, "the_cell's_moment_μB": 0, "highest_filled_orbital": {"eV": 3.6, "percent_on_the_guest": 0}, "lowest_empty_orbital": {"eV": 4.43, "percent_on_the_guest": 0}}}}, "HSE06": {"moments_and_shares": "Hirshfeld's and Voronoi's, in our DFT code", "nearest_atoms_of_the_replaced_atom_Å": {"Zr": [2.04, 2.15, 2.16], "O": [2.54]}, "by_charge": {"+1": {"nearest_atoms_Å": {"Zr": [2.13, 2.23, 2.3], "O": [2.46, 2.62]}, "guest_off_its_site_Å": 0.04, "largest_move_of_a_host_atom_Å": 0.12, "the_cell's_moment_μB": 0, "highest_filled_orbital": {"eV": -0.05, "percent_on_the_guest": 19}, "lowest_empty_orbital": {"eV": 5.49, "percent_on_the_guest": 6}}, "-1": {"nearest_atoms_Å": {"Zr": [2.06, 2.08, 2.32], "O": [2.48, 2.54, 2.57]}, "guest_off_its_site_Å": 0.44, "largest_move_of_a_host_atom_Å": 0.19, "the_cell's_moment_μB": 0, "highest_filled_orbital": {"eV": 4.01, "percent_on_the_guest": 12}, "lowest_empty_orbital": {"eV": 5.48, "percent_on_the_guest": 6}}, "-2": {"is_settled": false, "nearest_atoms_Å": {"Zr": [2.01, 2.08, 2.1], "O": [2.46, 2.49]}, "guest_off_its_site_Å": 0.44, "largest_move_of_a_host_atom_Å": 0.32, "the_cell's_moment_μB": 1, "moment_on_the_guest_μB": 0.03, "highest_filled_orbital": {"eV": 4.07, "percent_on_the_guest": 10}, "lowest_empty_orbital": {"eV": 5.55, "percent_on_the_guest": 2}}, "-3": {"is_settled": false, "nearest_atoms_Å": {"Zr": [2.0, 2.11, 2.11], "O": [2.45, 2.48]}, "guest_off_its_site_Å": 0.45, "largest_move_of_a_host_atom_Å": 0.69, "the_cell's_moment_μB": 0, "highest_filled_orbital": {"eV": 4.05, "percent_on_the_guest": 6}, "lowest_empty_orbital": {"eV": 5.57, "percent_on_the_guest": 1}}}}, "DD-RSH-CAM": {"moments_and_shares": "Hirshfeld's and Voronoi's, in our DFT code", "nearest_atoms_of_the_replaced_atom_Å": {"Zr": [2.04, 2.13, 2.17], "O": [2.54]}, "by_charge": {"+1": {"nearest_atoms_Å": {"Zr": [2.12, 2.22, 2.33], "O": [2.47, 2.6]}, "guest_off_its_site_Å": 0.06, "largest_move_of_a_host_atom_Å": 0.13, "the_cell's_moment_μB": 0, "highest_filled_orbital": {"eV": 0.0, "percent_on_the_guest": 26}, "lowest_empty_orbital": {"eV": 6.41, "percent_on_the_guest": 8}}, "-1": {"nearest_atoms_Å": {"Zr": [2.06, 2.08, 2.37], "O": [2.45, 2.55, 2.57]}, "guest_off_its_site_Å": 0.46, "largest_move_of_a_host_atom_Å": 0.2, "the_cell's_moment_μB": 0, "highest_filled_orbital": {"eV": 4.44, "percent_on_the_guest": 12}, "lowest_empty_orbital": {"eV": 6.42, "percent_on_the_guest": 6}}, "-2": {"is_settled": false, "nearest_atoms_Å": {"Zr": [2.01, 2.07, 2.13], "O": [2.46, 2.51]}, "guest_off_its_site_Å": 0.43, "largest_move_of_a_host_atom_Å": 0.34, "the_cell's_moment_μB": 1, "moment_on_the_guest_μB": 0.03, "highest_filled_orbital": {"eV": 4.41, "percent_on_the_guest": 10}, "lowest_empty_orbital": {"eV": 6.5, "percent_on_the_guest": 3}}, "-3": {"is_settled": false, "nearest_atoms_Å": {"Zr": [2.0, 2.11, 2.13], "O": [2.46, 2.48]}, "guest_off_its_site_Å": 0.44, "largest_move_of_a_host_atom_Å": 0.7, "the_cell's_moment_μB": 0, "highest_filled_orbital": {"eV": 4.44, "percent_on_the_guest": 6}, "lowest_empty_orbital": {"eV": 6.53, "percent_on_the_guest": 1}}}}}, "structure": {"host": {"relaxed_in": "r²SCAN", "relaxed_by": "our DFT code", "cell": {"a": 5.286, "b": 5.072, "c": 5.097}, "sites": [["Zr", "4a", 0.0306, 0.2335, 0], ["O", "4a", 0.1342, 0.4323, 0.3583], ["O", "4a", 0.2294, 0.9637, 0.7512]], "starting_structure": "a calculated one from the Materials Project"}, "defect_in_r²SCAN": {"supercell_vectors_Å": [[10.572, 0.0, 0.0], [5.286, -10.144, 0.0], [5.286, 0.0, -10.195]], "the_16_nearest_atoms_from_the_guest_by_charge_Å": {"+1": [["Zr", -0.91, 1.77, 0.77], ["Zr", -0.56, -1.07, -1.87], ["Zr", 1.86, -1.06, 0.78], ["O", 0.73, -2.28, -0.53], ["O", -2.55, 0.65, 0.01], ["O", 2.61, 0.66, 0.02], ["O", 0.69, 2.62, -0.51], ["O", 1.21, -0.03, -2.5], ["O", 1.21, 0.0, 2.51], ["O", -1.89, -2.01, -0.52], ["O", -1.4, 0.67, -2.52], ["O", -1.41, 0.67, 2.53], ["O", 0.53, -2.39, 2.02], ["Zr", 2.1, 1.67, -1.81], ["O", 0.51, 2.69, 2.04], ["Zr", -0.54, -1.02, 3.29]], "0": [["Zr", -0.88, 1.62, 0.93], ["Zr", -0.59, -1.06, -1.76], ["Zr", 1.79, -1.06, 0.9], ["O", 0.69, -2.3, -0.41], ["O", 2.57, 0.66, 0.15], ["O", 1.18, -0.04, -2.39], ["O", -2.61, 0.63, 0.14], ["O", 0.71, 2.68, -0.39], ["O", -1.92, -2.01, -0.4], ["O", 1.17, 0.01, 2.63], ["O", -1.45, 0.65, -2.45], ["Zr", 2.05, 1.67, -1.69], ["O", -1.44, 0.71, 2.82], ["O", 0.51, -2.43, 2.14], ["O", 0.52, 2.69, 2.16], ["Zr", -0.57, -1.03, 3.39]], "-1": [["Zr", -0.62, -1.18, -1.55], ["Zr", -0.91, 1.42, 1.17], ["Zr", 1.6, -1.13, 1.17], ["O", 1.15, -0.17, -2.22], ["O", 0.6, -2.44, -0.19], ["O", 2.5, 0.57, 0.44], ["O", 0.65, 2.57, -0.15], ["O", -1.5, 0.53, -2.21], ["O", -2.65, 0.5, 0.38], ["Zr", 1.99, 1.52, -1.43], ["O", -2.01, -2.12, -0.21], ["O", 1.24, -0.18, 3.04], ["O", -1.48, 0.63, 3.07], ["O", 0.48, 2.52, 2.39], ["O", -2.01, 2.9, -0.17], ["O", 0.52, -2.69, 2.41]], "-2, not settled": [["Zr", -0.9, 1.31, 1.23], ["Zr", -0.7, -1.2, -1.53], ["Zr", 1.41, -1.0, 1.23], ["O", 1.09, -0.17, -2.2], ["O", 0.53, -2.43, -0.16], ["O", 2.53, 0.56, 0.39], ["O", 0.62, 2.56, -0.12], ["O", -1.54, 0.54, -2.16], ["O", -2.71, 0.49, 0.39], ["Zr", 1.94, 1.53, -1.4], ["O", -2.07, -2.14, -0.19], ["O", 1.2, -0.23, 3.23], ["O", -1.54, 0.62, 3.13], ["O", 0.44, 2.53, 2.45], ["O", -2.07, 2.9, -0.15], ["O", 0.44, -2.68, 2.44]], "-3, not settled": [["Zr", -0.86, 1.27, 1.27], ["Zr", -0.73, -1.21, -1.54], ["Zr", 1.37, -0.93, 1.32], ["O", 0.52, -2.38, -0.17], ["O", 1.02, -0.18, -2.26], ["O", 0.58, 2.53, -0.16], ["O", 2.58, 0.41, 0.18], ["O", -1.58, 0.53, -2.17], ["O", -2.71, 0.47, 0.38], ["Zr", 1.9, 1.49, -1.46], ["O", -2.09, -2.17, -0.22], ["O", 0.32, 2.61, 2.44], ["O", -1.55, 0.63, 3.18], ["O", 0.36, -2.7, 2.4], ["O", -2.15, 2.93, -0.2], ["O", 1.23, -0.49, 3.46]]}}}, "notes": {"on all the methods": ["Charges from +1 to −3 were calculated, in a supercell of 96 atoms whose images lie 10.6 Å apart. There, at one mean-value k-point, away from Γ, VASP relaxed 104 defect structures with PBEsol, and then, with r²SCAN, the best at each charge that the defect held. A relaxation stops, often at its first step in the second functional, once it is predicted to gain under 4 meV more in the first or 8 meV in the second (16 after its first step), and that gain is counted. One that runs out of steps may have up to 50 meV left. The size correction (after Kumagai and Oba) uses a static permittivity of 22 to 28 by axis. Of the structures in PBEsol, 36 began from random distortions on the reported site, at charges of +1, 0, −1, −2 and −3, and one of these came to no usable end. Where PBEsol left other forms near the best there, the lowest few were relaxed in r²SCAN too. Last, six in PBEsol began from the best structure of a nearby charge. That stage found no clearly lower state that is counted. Each of two sites of O had its own search through the charges. The numbers here are for the site O1, on which the defect costs least in r²SCAN, to within 0.05 eV, at a charge of 0.", "The levels on the other site are only for information, and are from r²SCAN's energies in the first supercell, counted from HSE06's valence-band top. On O2 it costs 0.17 eV more in mid-gap, and has (+1/0) at 4.63 eV; (0/−1) at 4.73 eV; (−1/−2) at 5.04 eV; (−2/−3) at 5.17 eV.", "Only the nearest neighbours are listed, so longer bonds may be left out.", "An element's sites are numbered in the order in which the structure lists them.", "Every value leaves out spin–orbit coupling, which in r²SCAN hardly changes the host's gap.", "The host was relaxed with its symmetry kept. On a coarser k-mesh that both codes took, VASP's gap with the supercell's PAW files differs from our DFT code's in HSE06 by +0.004 eV (+0.1%), and in DD-RSH-CAM by +0.013 eV (+0.2%).", "DD-RSH-CAM's share of exact exchange comes from the electronic permittivity in r²SCAN, and wasn't made self-consistent. Fitted to the screening in the random-phase approximation on r²SCAN's bands, its inverse range is 1.49 Å⁻¹.", "The search can still miss a lower structure. In 91 settled defects of a random sample, twelve further random starting structures at each charge that they held lowered the least energy at some Fermi level by over 0.1 eV in 11, in r²SCAN's first supercell. The median of those falls was 0.4 eV (17% of the gap), and the largest 1.9 eV. Counting unstable charges too, 27 of 424 states fell by over 0.1 eV. This record's values include no such further random structures.", "To scale any error here, 0.1 eV is 1.8% of this crystal's gap in HSE06. The tests and other runs of ours that the methods' notes cite mostly used earlier builds of the programs."], "on r²SCAN": ["Aligned by the mean electrostatic potential, HSE06's valence-band top lies 0.73 eV below r²SCAN's, and its conduction-band bottom 0.38 eV above r²SCAN's, whose gap is 4.39 eV with the supercell's settings. Unless it is said below, a deep level stays put while those edges move, so its depth changes by that edge's shift.", "With r²SCAN, VASP also relaxed the states that are stable or nearly so in a larger supercell, of 192 atoms whose images lie 14.4 Å apart, and corrected them likewise. That changed their energies by 0.00 eV at +1, +0.01 eV at 0, 0.00 eV at 0 with the electron trapped, +0.01 eV at −1, +0.03 eV at −2 and +0.05 eV at −3. The results include those changes, while the structures and the relaxation that follows a capture are the first cell's. Any other charge takes the change of the nearest one that was repeated without a trapped carrier. Counting from the valence-band top, the first cell alone gave (+1/0) at 4.74 eV; (0/−1) at 4.80 eV; (−1/−2) at 4.93 eV; (−2/−3) at 5.12 eV. Not all of that is settled.", "At the level (+1/0) the electron is localised on a single Zr (one with 1 H and 6 O neighbours). Its energy is taken from the orbital that it fills, in the distorted cell with that orbital empty, since r²SCAN would spread it out, and moves with the conduction-band bottom from r²SCAN to HSE06.", "At a charge of +1, it has 3 Zr at 2.14 to 2.28 Å and 1 O at 2.45 Å, where O had 3 Zr at 2.04 to 2.16 Å and 1 O at 2.54 Å. At a charge of −1, it has 3 Zr at 2.05 to 2.29 Å, where O had 3 Zr at 2.04 to 2.16 Å, and lies 0.4 Å off the site. At a charge of −2, with one unpaired electron and 74% of the atoms' spin on two Zr, it has 3 Zr at 2.01 to 2.12 Å, where O had 3 Zr at 2.04 to 2.16 Å, and lies 0.5 Å off the site. At a charge of −3, it has 3 Zr at 1.99 to 2.12 Å, where O had 3 Zr at 2.04 to 2.16 Å, and lies 0.5 Å off the site. At a charge of 0 the defect has the localised electron. 56% of its orbital is on one Zr, with 8% on another Zr nearby. The first Zr's 6 bonds to O, of 2.11 to 2.22 Å, lengthen by between 0.02 and 0.14 Å, and its bond to H, of 2.14 Å, shortens by 0.07 Å.", "At a charge of 0 the defect can capture a hole from the valence-band top, which frees 4.74 eV. The atoms then move, by 2.1 amu^½ Å in mass-weighted distance, and give 0.80 eV to phonons, so the emission peaks at 3.94 eV. Of that relaxation, 0.29 eV is the correction for the cell's size, mostly for the ions' polarisation beyond it. The motion and its forces are only those within the cell. By the forces that set off that motion, the phonons' mean energy is 65 meV, and so the Huang–Rhys factor is 12. That makes the band 0.54 eV wide at half its height in the cold, and 0.58 eV at 300 K. The two states' parabolas cross 4.9 eV up, which is the classical barrier to capture without light. Any error in HSE06's gap passes into these energies. Stiff modes rule the phonons' mean energy, so the Huang–Rhys factor is a lower bound. The hole is taken from its band's edge, though by this method it first traps itself in this crystal, by 0.52 eV, which would lower the zero-phonon line by as much. In our tests of an earlier version of this method in GaN, emission peaks were 0.15 to 0.9 eV too low, or 4 to 26% of its gap.", "A charge more negative than −1 would be unusual for this defect, and isn't counted. Its last electrons may be trapped on the host's atoms beside it. By this method an electron also traps itself in the perfect crystal, by perhaps 0.28 eV, so no more than the rest of its depth binds it to the defect. Whether a charge more negative than −1 is stable isn't known, since that turns on an energy that this method can't give.", "These numbers aren't settled, and are only for information. With the Fermi level at the valence-band top, the formation energy came out at 10.98 eV at a charge of −2 and 16.12 eV at −3. Counted from the valence-band top, the runs put the level (−1/−2) at 4.95 eV and the level (−2/−3) at 5.14 eV.", "H₂ and O₂ are taken as no richer than at 1000 K and 1 bar, and all else is at 0 K. With the Fermi level less than 3.52 eV above the valence-band top its energy is below zero, so it would form until it had pushed the Fermi level back.", "The charge 0 is stable by only 0.03 eV, which is within this method's error, so it may not be stable at all. HSE06 often makes so wide a gap too narrow, by a few tenths of an eV or, in the widest, by over 2 eV, so levels may lie further from one edge or both than is given, and one just inside the true gap may be missed. The edges' error also passes into the formation energies of charged states, and of those with a shallow or localised carrier.", "The chemical potentials rest on energies at 0 K in r²SCAN, by our DFT code, of the elements, the host and any competing phases, each relaxed within its symmetry and searched for lower magnetic states in small cells. Those phases were picked from lists of known and predicted crystals by earlier calculations and learned potentials' estimates, so one may have been missed. Unmeasured cells that seem to be only the host with a little of the guest weren't counted.", "The formation energy depends only on the difference between the two chemical potentials, and other pairs may give the same.", "Between the charges +1 and −1 this H's Bader charge changes by only 0.05 e, so the carriers that make that difference probably lie mostly on the host's atoms.", "Between the charges −1 and −2 this H's Bader charge changes by only 0.01 e, so the carriers that make that difference probably lie mostly on the host's atoms.", "Between the charges −2 and −3 this H's Bader charge changes by only 0.02 e, so the carriers that make that difference probably lie mostly on the host's atoms."], "on HSE06": ["Our DFT code then relaxed the perfect cell and six of the defect's structures in HSE06, on the same lattice. The perfect cell's atoms moved by up to 0.02 Å, which gained 0.05 eV, and the defect's structures were given the same moves beforehand. The valence-band top and the gap of 5.53 eV are HSE06's by our DFT code for the crystal's own cell, whose atoms were relaxed likewise, but on a k-mesh and with its symmetry kept. That widened the gap by 0.03 eV.", "The study in r²SCAN has these doubts. A charge more negative than −1 would be unusual for this defect, and isn't counted. Its last electrons may be trapped on the host's atoms beside it. By this method an electron also traps itself in the perfect crystal, by perhaps 0.28 eV, so no more than the rest of its depth binds it to the defect. Whether a charge more negative than −1 is stable isn't known, since that turns on an energy that this method can't give. The hybrid started only from its structures, so a level beside a charge of −2 isn't settled here either.", "At each structure's end our DFT code searched for a lower electronic state, with the net spin free. The atoms were held in that search, so it can miss a state that is lower only once they have moved. For the states that count it found none more than 0.03 eV lower.", "With r²SCAN, VASP also relaxed the states that are stable or nearly so in a larger supercell, of 192 atoms whose images lie 14.4 Å apart, and corrected them likewise. That changed their energies by 0.00 eV at +1, 0.00 eV at 0, +0.01 eV at −1, +0.03 eV at −2 and +0.05 eV at −3. HSE06 wasn't run in that cell, and its energies at those charges are given the same changes. Any other charge takes the change of the nearest one that was repeated without a trapped carrier. Where its own electron is spread and not trapped, that state takes the change of the one without it.", "As the Fermi level rises through the gap, the defect's charge seems to go from +1 to −1, then −2, then −3. (+1/−1) lies 4.90 eV above the valence-band top and 0.62 eV below the conduction-band bottom. It takes more than one electron at once, but there the charge 0 lies 0.06 eV higher, so near that a negative U isn't shown. (−1/−2) isn't settled, and came out 5.02 eV above the valence-band top and 0.51 eV below the conduction-band bottom. (−2/−3) isn't settled, and came out 5.18 eV above the valence-band top and 0.35 eV below the conduction-band bottom.", "Counting from the valence-band top, the study from r²SCAN's energies, in HSE06's gap of 5.50 eV on r²SCAN's structure, has (+1/0) at 4.74 eV; (0/−1) at 4.81 eV; (−1/−2) at 4.95 eV; (−2/−3) at 5.14 eV. That study's energy at a charge of 0 isn't plain r²SCAN's, whose self-interaction tends to spread a carrier. The trapped electron's energy is taken from its orbital, as calculated in the same structure without that carrier. Not all of that study's levels are settled.", "At a charge of +1, it has 3 Zr at 2.13 to 2.30 Å and 1 O at 2.46 Å, where O had 3 Zr at 2.04 to 2.16 Å and 1 O at 2.54 Å. At a charge of −1, it has 3 Zr at 2.06 to 2.32 Å and 1 O at 2.48 Å, where O had 3 Zr at 2.04 to 2.16 Å, and lies 0.4 Å off the site. At a charge of −2, with one unpaired electron and 68% of the atoms' spin on two Zr, it has 3 Zr at 2.01 to 2.10 Å, where O had 3 Zr at 2.04 to 2.16 Å, and lies 0.4 Å off the site. At a charge of −3, it has 3 Zr at 2.00 to 2.11 Å, where O had 3 Zr at 2.04 to 2.16 Å, and lies 0.4 Å off the site.", "The defect's own relaxation in HSE06 gained 0.01 eV at +1, 0.01 eV at 0, 0.03 eV at −1, 0.03 eV at −2 and 0.03 eV at −3. With self-interaction taken out, the study in r²SCAN traps an electron 0.76 eV from the conduction-band bottom, at a charge of 0. Methods can differ by half an eV or more on such a carrier, even on one structure.", "The following capture's numbers are only for information, and aren't settled, since one of its two states isn't counted as stable. At a charge of −1 the defect can capture a hole from the valence-band top, which frees 4.84 eV. The atoms then move, by 2.7 amu^½ Å in mass-weighted distance, and give 0.86 eV to phonons, so the emission peaks at 3.98 eV. Of that relaxation, 0.29 eV is the correction for the cell's size, mostly for the ions' polarisation beyond it. The motion and its forces are only those within the cell. By the forces that set off that motion, the phonons' mean energy is 62 meV, and so the Huang–Rhys factor is 14. That makes the band 0.54 eV wide at half its height in the cold, and 0.59 eV at 300 K. The two states' parabolas cross 4.6 eV up, which is the classical barrier to capture without light. Any error in HSE06's gap passes into these energies. This capture is at the level (0/−1), 4.84 eV above the valence-band top and 0.69 eV below the conduction-band bottom. That isn't among the levels above, since the state at a charge of 0 misses being stable by 0.06 eV where it comes nearest. In that state, with one unpaired electron and 45% of the atoms' spin on one Zr, it has 3 Zr at 2.07 to 2.29 Å and 1 O at 2.44 Å, where O had 3 Zr at 2.04 to 2.16 Å and 1 O at 2.54 Å.", "HSE06 often makes so wide a gap too narrow, by a few tenths of an eV or, in the widest, by over 2 eV, so levels may lie further from one edge or both than is given, and one just inside the true gap may be missed."], "on DD-RSH-CAM": ["Our DFT code then relaxed the perfect cell and six of the defect's structures in DD-RSH-CAM, on the same lattice. The perfect cell's atoms moved by up to 0.06 Å, which gained 0.20 eV, and the defect's structures were given the same moves beforehand. The valence-band top and the gap of 6.48 eV are DD-RSH-CAM's by our DFT code for the crystal's own cell, whose atoms were relaxed likewise, but on a k-mesh and with its symmetry kept. That widened the gap by 0.08 eV. DD-RSH-CAM's share of exact exchange falls from 100% at short range to 20% at long range, which is the inverse of the crystal's electronic permittivity, and is half way between at 0.3 Å. Where a band edge is made of d levels whose shell isn't full, DD-RSH-CAM's gap can be far too wide: by 1 to 3 eV in the monoxides from MnO to NiO (Liu et al., 2020, J. Phys.: Condens. Matter 32, 015502). In our tests it is 0.7 eV too wide in TiO₂, whose shell is empty, and in LiCoO₂, whose cobalt has no moment, it is 6.5 eV where HSE06 gives 4.2.", "The study in r²SCAN has these doubts. A charge more negative than −1 would be unusual for this defect, and isn't counted. Its last electrons may be trapped on the host's atoms beside it. By this method an electron also traps itself in the perfect crystal, by perhaps 0.28 eV, so no more than the rest of its depth binds it to the defect. Whether a charge more negative than −1 is stable isn't known, since that turns on an energy that this method can't give. The hybrid started only from its structures, so a level beside a charge of −2 isn't settled here either.", "At each structure's end our DFT code searched for a lower electronic state, with the net spin free. The atoms were held in that search, so it can miss a state that is lower only once they have moved. For the states that count it found none more than 0.03 eV lower.", "With r²SCAN, VASP also relaxed the states that are stable or nearly so in a larger supercell, of 192 atoms whose images lie 14.4 Å apart, and corrected them likewise. That changed their energies by 0.00 eV at +1, 0.00 eV at 0, +0.01 eV at −1, +0.03 eV at −2 and +0.05 eV at −3. DD-RSH-CAM wasn't run in that cell, and its energies at those charges are given the same changes. Any other charge takes the change of the nearest one that was repeated without a trapped carrier. Where its own electron is spread and not trapped, that state takes the change of the one without it.", "As the Fermi level rises through the gap, the defect's charge seems to go from +1 to −1, then −2, then −3. (+1/−1) lies 5.57 eV above the valence-band top and 0.91 eV below the conduction-band bottom. It takes more than one electron at once, but there the charge 0 lies 0.04 eV higher, so near that a negative U isn't shown. (−1/−2) isn't settled, and came out 5.66 eV above the valence-band top and 0.82 eV below the conduction-band bottom. (−2/−3) isn't settled, and came out 5.83 eV above the valence-band top and 0.65 eV below the conduction-band bottom.", "Counting from the valence-band top, the study from r²SCAN's energies, in HSE06's gap of 5.5 eV, has (+1/0) at 4.74 eV; (0/−1) at 4.81 eV; (−1/−2) at 4.95 eV; (−2/−3) at 5.14 eV. That puts (+1/0) 0.76 eV, (0/−1) 0.69 eV, (−1/−2) 0.55 eV and (−2/−3) 0.35 eV below HSE06's conduction-band bottom. That study's energy at a charge of 0 isn't plain r²SCAN's, whose self-interaction tends to spread a carrier. The trapped electron's energy is taken from its orbital, as calculated in the same structure without that carrier. Not all of that study's levels are settled.", "At a charge of +1, it has 3 Zr at 2.12 to 2.33 Å and 1 O at 2.47 Å, where O had 3 Zr at 2.03 to 2.17 Å and 1 O at 2.54 Å. At a charge of −1, it has 3 Zr at 2.06 to 2.37 Å and 1 O at 2.45 Å, where O had 3 Zr at 2.03 to 2.17 Å, and lies 0.5 Å off the site. At a charge of −2, with one unpaired electron and 68% of the atoms' spin on two Zr, it has 3 Zr at 2.01 to 2.13 Å, where O had 3 Zr at 2.03 to 2.17 Å, and lies 0.4 Å off the site. At a charge of −3, it has 3 Zr at 2.00 to 2.13 Å, where O had 3 Zr at 2.03 to 2.17 Å, and lies 0.4 Å off the site, and one O atom has moved 0.7 Å away from the defect's site.", "The defect's own relaxation in DD-RSH-CAM gained 0.02 eV at +1, 0.03 eV at 0, 0.06 eV at −1, 0.06 eV at −2 and 0.07 eV at −3. With self-interaction taken out, the study in r²SCAN traps an electron 0.76 eV from the conduction-band bottom, at a charge of 0. Methods can differ by half an eV or more on such a carrier, even on one structure.", "The following capture's numbers are only for information, and aren't settled, since one of its two states isn't counted as stable. At a charge of −1 the defect can capture a hole from the valence-band top, which frees 5.53 eV. The atoms then move, by 2.9 amu^½ Å in mass-weighted distance, and give 0.88 eV to phonons, so the emission peaks at 4.64 eV. Of that relaxation, 0.29 eV is the correction for the cell's size, mostly for the ions' polarisation beyond it. The motion and its forces are only those within the cell. By the forces that set off that motion, the phonons' mean energy is 63 meV, and so the Huang–Rhys factor is 14. That makes the band 0.56 eV wide at half its height in the cold, and 0.61 eV at 300 K. The two states' parabolas cross 6.1 eV up, which is the classical barrier to capture without light. Any error in DD-RSH-CAM's gap passes into these energies. This capture is at the level (0/−1), 5.53 eV above the valence-band top and 0.95 eV below the conduction-band bottom. That isn't among the levels above, since the state at a charge of 0 misses being stable by 0.04 eV where it comes nearest. In that state, with one unpaired electron and 53% of the atoms' spin on one Zr, it has 3 Zr at 2.07 to 2.32 Å and 1 O at 2.45 Å, where O had 3 Zr at 2.03 to 2.17 Å and 1 O at 2.54 Å."]}, "run_times": ["HSE06 single point, with a search for lower states, in our DFT code, 2 runs (96 atoms): 512 to 529 s each on 8 vCPUs (AMD EPYC).", "HSE06 relaxation, with a search for lower states, in our DFT code, 7 runs (96 atoms): 405 to 1,511 s each on 8 vCPUs (AMD EPYC, Intel Xeon).", "HSE06 band edges of the host in our DFT code (12 atoms): 16 s on 16 vCPUs (AMD EPYC).", "HSE06 relaxation of the host's own cell in our DFT code (12 atoms): 37 s on 8 vCPUs (AMD EPYC).", "HSE06 band edges of the host in our DFT code (12 atoms): 73 s on 8 vCPUs (Intel Xeon).", "DD-RSH-CAM single point, with a search for lower states, in our DFT code, 2 runs (96 atoms): 809 to 825 s each on 8 vCPUs (AMD EPYC).", "DD-RSH-CAM relaxation, with a search for lower states, in our DFT code, 7 runs (96 atoms): 855 to 4,531 s each on 8 vCPUs (AMD EPYC, Intel Xeon).", "DD-RSH-CAM band edges of the host in our DFT code (12 atoms): 26 s on 16 vCPUs (AMD EPYC).", "DD-RSH-CAM relaxation of the host's own cell in our DFT code (12 atoms): 79 s on 8 vCPUs (AMD EPYC).", "DD-RSH-CAM band edges of the host in our DFT code (12 atoms): 36 s on 8 vCPUs (AMD EPYC).", "HSE06 single point of a reference in our DFT code, 2 runs (2 atoms): 5 to 10 s each on 8 vCPUs (AMD EPYC).", "r²SCAN single point, with a search for lower states, in our DFT code, 6 runs (96 atoms): 53 to 135 s each on 8 vCPUs (AMD EPYC).", "r²SCAN single point of a reference in our DFT code, 2 runs (2 atoms): 4 to 9 s each on 8 vCPUs (AMD EPYC).", "G₀W₀ of the host in our DFT code (12 atoms): 18 s on 16 vCPUs (AMD EPYC).", "G₀W₀ of a doped supercell in our DFT code, 2 runs (96 atoms): 194 to 345 s each on 16 vCPUs (Intel Xeon)."]}